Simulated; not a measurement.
{"formula": "Ba2Ti2O5", "space_group": "Imma", "property": "Bader charges", "method": {"name": "r²SCAN+U (U = 1.4 eV on Ti), with Bader's analysis of the density", "program": "our DFT code", "known_error": "In our tests on over 100 crystals, our DFT code's and VASP's mean charges of an element differed by 0.01 e in the median, and by about 0.3 e at most, in perchlorates, where our DFT code's match a calculation with all the electrons."}, "notes": ["Sites are numbered by element in the order of the structure's list, and are given only where an element's atoms differ by 0.05 e or more.", "A Bader charge is not an oxidation state: in a salt it's usually smaller, and in an alloy it also counts how the atoms share the space.", "Our own script averages the atoms' charges, and gives any maximum of the density on a bond between two like atoms of a non-metal or metalloid to those atoms.", "Electrons between the atoms, as in an electride, count as an atom's unless the density has a maximum there.", "The remaining notes are on the crystal's structure and ground state.", "r²SCAN+U can choose the wrong magnetic order, or give one to a crystal that really has none.", "A U can give moments to a compound with one d electron that really has none, as it does the metal SrVO₃, and VO₂, whose ions really pair."], "caution": "The crystal's structure or ground state is in some doubt; see the notes after the results.", "values": {"mean_charges_e": {"Ba": 1.5, "Ti": 1.93, "O": -1.38}, "charges_of_unlike_sites_e": {"Ti1": 2.1, "Ti2": 1.77, "O1": -1.33, "O2": -1.39, "O3": -1.39}, "mean_basin_volumes_Å3": {"Ba": 22.6, "Ti": 11.0, "O": 13.6}}, "structure": {"cell": {"a": 5.77, "b": 16.023, "c": 5.843}, "sites": [["Ba", "8h", 0, 0.1164, 0.5033], ["Ti", "4a", 0, 0, 0], ["Ti", "4e", 0, 0.25, 0.0403], ["O", "4c", 0.25, 0.25, 0.25], ["O", "8g", 0.25, 0.0046, 0.25], ["O", "8h", 0, 0.1335, 0.9713]], "relaxed_in": "r²SCAN+U (U = 1.4 eV on Ti)", "starting_structure": "a calculated one from the Open Quantum Materials Database"}, "ground_state": {"method": "r²SCAN+U", "program": "our DFT code", "energy_above_hull_meV_per_atom": 48, "magnetic_order": "ferromagnetic"}, "notes_on_the_results": {"notes": ["The remaining notes are on the crystal's structure and ground state.", "The lowest calculated mixture of competing phases rests on the fitted energy of Ti, with which that metal's compounds are usually off by 0.1 eV for each of its atoms, and seldom by over 0.3. Alloys and other metal-rich compounds of Ti are left out in r²SCAN+U, and one of them might lower the mixture.", "The crystal comes out as a metal with its U, which suits insulators: a U favours moments, and an order of charges or orbitals that would open a gap can be missed."]}, "run_times": {"this_property": ["Our DFT code, r²SCAN+U single point with Bader charges (18 atoms, 392 k-points, spin-polarised): 98 s on 16 vCPUs (Intel Xeon)."]}}